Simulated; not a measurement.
{"formula": "BaRuTeO6", "space_group": "P312", "property": "effective masses", "method": {"name": "r²SCAN without spin–orbit coupling or phonons, as the bare bands' conductivity masses, averaged over each edge's carriers at 300 K", "program": "The DFT code and BoltzTraP2 26.3.1", "known_error": "We have no test on magnets or on bands as narrow as its electrons', whose masses depend strongly on the functional, and whose real carriers often hop as small polarons."}, "notes": ["A carrier's mass is the harmonic mean over directions.", "The distance to the next band is the least at one k-point, among the states within 0.1 eV of the edge.", "Spin–orbit coupling on its heavy atoms can change the masses markedly.", "The moments are held in their order, which a real crystal may have lost at 300 K. Another order, even of nearly the same energy, can halve or double a heavy mass.", "Values are capped at 50 mₑ. A heavier mass is only rough, and the interpolation's noise can make it far too light.", "The remaining notes are on the crystal's structure and ground state.", "The magnetic orders were compared without spin–orbit coupling, which is strong on Ru, and can change which is lowest.", "r²SCAN can choose the wrong magnetic order, or give one to a crystal that really has none."], "caution": "Some of these results are doubtful; see the notes after them.", "values": {"electron_mass_mₑ": "over 50", "electron_masses_by_direction_mₑ": {"in the ab plane": 49, "along c": "over 50"}, "electron_density_of_states_mass_mₑ": 27, "effective_density_of_conduction_states_at_300_K_per_cm3": 3.6e+21, "distance_to_the_next_conduction_band_of_its_spin_eV": 0.0, "hole_mass_mₑ": 2.6, "hole_masses_by_direction_mₑ": {"in the ab plane": 1.7, "along c": "over 50"}, "hole_density_of_states_mass_mₑ": 5.1, "effective_density_of_valence_states_at_300_K_per_cm3": 2.9e+20, "distance_to_the_next_valence_band_of_its_spin_eV": 0.63}, "structure": {"cell": {"a": 5.273, "c": 5.759}, "sites": [["Ba", "1a", 0, 0, 0], ["Ru", "1d", "1/3", "2/3", 0.5], ["Te", "1f", "2/3", "1/3", 0.5], ["O", "6l", 0.3905, 0.0066, 0.6917]], "relaxed_in": "r²SCAN", "starting_structure": "a calculated one, made by putting other elements into a structure from the Materials Project or the Crystallography Open Database and relaxing it with the learned potential PET-OMat"}, "ground_state": {"method": "r²SCAN", "program": "dft", "energy_above_hull_meV_per_atom": 0, "magnetic_order": "antiferromagnetic", "kind_of_order_is_decided_in_this_method": false}, "notes_on_the_results": {"notes": ["Electrons: 49.4 mₑ in the ab plane and 5200 along c, with a harmonic mean of 74. Their density-of-states mass, with all bands and valleys, is 27.4 mₑ. At the edge's own wavevector, the next band of its spin lies 0.16 eV higher. Among the states within 0.1 eV of the edge, that vertical distance falls to zero.", "Holes: 1.74 mₑ in the ab plane and 2800 along c, with a harmonic mean of 2.61. Their density-of-states mass, with all bands and valleys, is 5.13 mₑ. At the edge's own wavevector, the next band of its spin lies 0.75 eV lower. Among the states within 0.1 eV of the edge, that vertical distance falls to about 0.63 eV.", "The gap of these bands, 0.69 eV, is well under HSE06's, 2.16, so their edges may be other states than the real ones, or have other shapes.", "The magnetic cell is twice as large as the crystal's primitive cell. That folds the bands, so the next band can be the same one, brought from another wavevector.", "The remaining notes are on the crystal's structure and ground state.", "The magnetic order is undecided, since the lowest states are too close to rank with confidence.", "The gap depends on the order: in r²SCAN and on the same k-points, another state, with a net moment of 2.0 μB per formula unit, has a gap that is 0.09 eV narrower.", "Without a U, the gap in r²SCAN of a compound with moments on an open d shell can be several times too narrow."]}, "run_times": {"this_property": ["r²SCAN single point with band energies, 6 runs (18 atoms, 196 k-points, spin-polarised): from 14 s (bands at 8 k-points) to 81 s (bands at 320 k-points) on 16 vCPUs (AMD EPYC), summing to 3.7 min.", "BoltzTraP2, band interpolation and Boltzmann transport (18 atoms, 6 bands, 149 irreducible k-points): 4 s on 4 vCPUs (Intel Xeon).", "Together these used 59 vCPU-minutes."]}}